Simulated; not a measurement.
{"subject": "A step of wet etching: the Si–O bond of Si(C₃H₇)(OH)₂–OSiH₃, attacked in water by OH⁻, with 3 further water molecules", "context": "The cluster is a free molecule that stands for one site of a low-k film or a silane's monolayer, with no lattice to hold it. The etchant is met in TMAH, KOH and ammonia baths. Clusters and etchants are crossed systematically, so this needn't be a workable etch, and one step's rate isn't a film's etch rate.", "cluster_smiles": "CCC[Si:1](O)(O)[O:2][SiH3]", "etchant_smiles": "[OH-:3]", "numbered_atoms": "1 is the centre, 2 leaves it, and 3 or an atom like it attacks. Protons on N, O, S and halogens are free to move, so the names are of the starting forms.", "total_charge": -1, "method": {"search": "A learned potential (OrbMol-v2), with a correction for the solvent that we fitted to DFT, searched at random for the complexes, intermediates and saddles, with protons passing directly or by way of the other molecules. It kept only paths on which the named etchant breaks the named bond, though a water may bind the centre too, and which leave the cluster's other bonds whole. So an attack by another of the molecules, on another bond or on a capping group may be faster. Most of that search ran on a quicker network that we taught to copy the potential, which then refined the lowest. All structures are closed shells, so no path by way of radicals, or of the solid's own electrons and holes, was searched.", "structures_and_vibrations": "B3LYP-D4 in PySCF, in a C-PCM continuum of water with SMD's radii (but at least 2 Å for metals), then converged the lowest candidates, followed each saddle downhill to both its ends by relaxations in short steps, and gave the vibrations, by differences of its forces. Its basis is def2-SVP on H to F, and def2-TZVP on heavier atoms without the main groups' f functions, with diffuse functions on N, chalcogens and halogens. Every structure, vibration and energy here is from DFT or beyond. ", "energies": "Final energies are single points by PySCF, in the def2-TZVPD basis with density fitting, in SMD's continuum of water at 25 °C, with SMD18's radii for Br and I and at least 2 Å for each metal. Elements past Kr have def2's scalar-relativistic core potentials, and there is no other relativity, no spin–orbit coupling and no counterpoise correction. The second continuum is C-PCM, with 1.2 times the van der Waals radii (1.32 Å for H, and at least 2.4 Å for metals) and no surface tensions. The values in a vacuum are on the same structures. There most ions with two or more negative charges don't bind their last electrons, which only the basis holds in. CCSD(T) is a composite estimate of its basis limit in a vacuum, with ωB97M-V's solvation energy added: Hartree–Fock in quadruple zeta, MP2's correlation extrapolated from triple and quadruple zeta (both by PySCF), and Psi4's DLPNO-CCSD(T) less its local MP2 in triple zeta, with its normal cut-offs, but for a tight one on pairs and looser ones on triples. The bases are jun-cc-pV(n+d)Z for H, B to F and Al to Cl, cc-pwCVnZ for the d block, and aug-cc-pwCVnZ less its highest diffuse shell for the heavier p block, with core potentials from Cu on. The d block's outer cores and the heavier p block's d shells are correlated, and other cores are frozen. On 14 small reactions of ours, the local approximation was 0.014 eV (0.6% of their mean size) from canonical CCSD(T) on average, and at most 0.04 eV (3%), and bound every complex a little too weakly.", "charges_and_bond_orders": "Charges, Wiberg's bond orders (both in intrinsic atomic orbitals) and frontier levels are ωB97M-V's in SMD. Atoms are numbered by their lines in that point's own structure, and angles are in degrees.", "free_energies": "A free energy adds to each method's energy the zero-point and thermal terms of a rigid rotor and harmonic oscillator, with Grimme's free-rotor entropy for soft modes, at 1 mol/L. Each state is the lowest arrangement that was found for it, with no symmetry number or entropy of conformers, so values are for one bond. Changes of conformer and of hydrogen bonds, the moves of protons away from an intermediate's centre or within the reactants' and products' complexes, and a metal's uptake of water are all taken to be fast.", "barriers_and_rates": "The barrier is the largest rise in free energy along the path, from the separate reactants, their complex, or any intermediate that is reached before that rise's top. B3LYP-D4, with estimated thermal terms, judges which minima off the path are so reached. But where such a minimum seemed deep enough to raise the barrier, and its way in lay within about 30 kJ/mol of that top, ωB97M-V at 25 °C settles it for all methods. Every method's barrier is along the path that is lowest by ωB97M-V, which needn't be its own lowest. Rates are Eyring's, with no tunnelling or recrossing. The continuum is that of pure water at 25 °C at every temperature, which is a rough stand-in for a hot or concentrated bath, and its own entropy is counted in the energy. Bringing molecules together costs a gas's entropy here, so a barrier from the separate reactants probably grows too fast with temperature, by roughly 15 kJ/mol in 100 K, and these rates give no reliable activation energy."}, "known_errors": "These calculations missed their check against measurements, in every method. On 31 measured rates of molecules in water, ωB97M-V's barriers are 13 kJ/mol (17%) off on average, which is over a hundredfold in rate. It orders 49 of 53 clearly different pairs of molecules' rates rightly, but its differences are about as far off as the measured ones are large. Against 19 etch rates of Si, Ge and their compounds, each taken as one site's barrier, it's 27 kJ/mol (30%) off, and orders only 16 of 21 clear pairs rightly, so it doesn't predict selectivities. Its 22 activation energies are 30 kJ/mol (51%) too low on average. No molecule tested an oxidation, fluoride's attack on Si, or any bond of Si or Ge but Si–O, and nothing tested HfO₂, ZrO₂, a low-k film or any III–V compound but AlN. For Si–O bonds, ωB97M-V's barriers are 13 kJ/mol (19%) too high on average for four methylsiloxanes with H₃O⁺ and OH⁻, but 30 (30%) too low against six etch rates of silica. Water's own path also runs in such a bath, so a barrier above water's doesn't mean that this etchant slows the step. In our own tests, three new searches in place of the one, with an earlier and less thorough way of following them up, moved 102 barriers by 4 kJ/mol (6%) on average, 13 of them by over 10, and by at most 26. Converging and vibrating the structures again in a triple-zeta basis on every atom moved 21 smaller cases' barriers by 1.2 kJ/mol (1.4%) on average, and by at most 4. The forces leave out the grid's response. Adding it, on a finer grid, moved 34 structures' free energies by 0.3 kJ/mol on average (0.4% of a typical barrier), and by at most 3.", "separate_reactants": {"about": "The zero of every level is the cluster alone at 1 mol/L, and the etchant together with its waters at 1 mol/L, each in the continuum.", "cluster": {"centre": "Si4", "centre's_charge": 1.85, "centre's_neighbours": [{"atoms": "Si4–O7", "group": "O(Si), which leaves", "length_ang": 1.634, "bond_order": 0.72, "charge": -1.02, "hydrogen_bonds_accepted": 0}, {"atoms": "Si4–C3", "group": "CH₂(C)", "length_ang": 1.847, "bond_order": 0.78, "charge": -0.75, "angle_from_the_leaving_atom": 112}, {"atoms": "Si4–O5", "group": "OH", "length_ang": 1.654, "bond_order": 0.74, "charge": -0.92, "hydrogen_bonds_accepted": 0, "angle_from_the_leaving_atom": 104}, {"atoms": "Si4–O6", "group": "OH", "length_ang": 1.647, "bond_order": 0.76, "charge": -0.91, "hydrogen_bonds_accepted": 0, "angle_from_the_leaving_atom": 109}], "highest_filled_eV": -10.518, "lowest_empty_eV": 0.774}, "etchant_with_its_waters": {"molecules": "OH⁻ + 3 H₂O", "highest_filled_eV": -9.85}}, "mechanism": "associative: the centre takes a new group, and the bond breaks afterwards", "lowest_path_found": [{"point": "the reactants' complex", "molecules": "Si₂C₃H₁₁O₃⁻ + 4 H₂O", "free_energy_at_25_C_kJ_per_mol": {"ωB97M-V": -10.9, "PBE0-D3(BJ)": -11.6, "r²SCAN-D4": -14.4, "LC-ωPBE-D3(BJ)": -8.1, "ωB97M-V in C-PCM": -9.8}, "energy_without_thermal_terms_by_ωB97M-V_kJ_per_mol": -81.3, "centre": "Si4", "centre's_charge": 1.76, "centre's_neighbours": [{"atoms": "Si4–O7", "group": "O(Si), which leaves", "length_ang": 1.672, "bond_order": 0.66, "charge": -1.02, "hydrogen_bonds_accepted": 0}, {"atoms": "Si4–C3", "group": "CH₂(C)", "length_ang": 1.865, "bond_order": 0.77, "charge": -0.73, "angle_from_the_leaving_atom": 109}, {"atoms": "Si4–O5", "group": "O", "length_ang": 1.604, "bond_order": 0.9, "charge": -1.03, "hydrogen_bonds_accepted": 3, "angle_from_the_leaving_atom": 109}, {"atoms": "Si4–O6", "group": "OH", "length_ang": 1.663, "bond_order": 0.74, "charge": -0.94, "hydrogen_bonds_accepted": 0, "angle_from_the_leaving_atom": 106}], "imaginary_modes_counted_as_real_per_cm": ["41i"]}, {"point": "saddle 1", "what": "Between the two ends of its descents, Si4–O12 forms.", "unstable_mode_per_cm": "177i", "that_mode_mostly_changes": ["Si4–O12"], "free_energy_at_25_C_kJ_per_mol": {"ωB97M-V": 49.2, "PBE0-D3(BJ)": 55.3, "r²SCAN-D4": 46.5, "LC-ωPBE-D3(BJ)": 58.6, "ωB97M-V in C-PCM": 43.3}, "energy_without_thermal_terms_by_ωB97M-V_kJ_per_mol": -29.1, "centre": "Si4", "centre's_charge": 1.78, "centre's_neighbours": [{"atoms": "Si4–O7", "group": "O(Si), which leaves", "length_ang": 1.7, "bond_order": 0.62, "charge": -1.03, "hydrogen_bonds_accepted": 0}, {"atoms": "Si4–C3", "group": "CH₂(C)", "length_ang": 1.869, "bond_order": 0.76, "charge": -0.72, "angle_from_the_leaving_atom": 101}, {"atoms": "Si4–O5", "group": "OH", "length_ang": 1.667, "bond_order": 0.73, "charge": -0.91, "hydrogen_bonds_accepted": 0, "angle_from_the_leaving_atom": 95}, {"atoms": "Si4–O6", "group": "OH", "length_ang": 1.671, "bond_order": 0.71, "charge": -0.89, "hydrogen_bonds_accepted": 1, "angle_from_the_leaving_atom": 96}, {"atoms": "Si4–O12", "group": "OH", "length_ang": 2.339, "bond_order": 0.23, "charge": -0.9, "hydrogen_bonds_accepted": 2, "angle_from_the_leaving_atom": 173}]}, {"point": "intermediate 1", "what": "an adduct", "molecules": "Si₂C₃H₁₃O₄⁻ + 3 H₂O", "free_energy_at_25_C_kJ_per_mol": {"ωB97M-V": 31.2, "PBE0-D3(BJ)": 40.2, "r²SCAN-D4": 31.8, "LC-ωPBE-D3(BJ)": 40.7, "ωB97M-V in C-PCM": 26.8}, "energy_without_thermal_terms_by_ωB97M-V_kJ_per_mol": -57.2, "centre": "Si4", "centre's_charge": 1.75, "centre's_neighbours": [{"atoms": "Si4–O7", "group": "O(Si), which leaves", "length_ang": 1.785, "bond_order": 0.52, "charge": -1.05, "hydrogen_bonds_accepted": 0}, {"atoms": "Si4–C3", "group": "CH₂(C)", "length_ang": 1.897, "bond_order": 0.75, "charge": -0.72, "angle_from_the_leaving_atom": 96}, {"atoms": "Si4–O5", "group": "OH", "length_ang": 1.716, "bond_order": 0.65, "charge": -0.88, "hydrogen_bonds_accepted": 1, "angle_from_the_leaving_atom": 88}, {"atoms": "Si4–O6", "group": "OH", "length_ang": 1.714, "bond_order": 0.65, "charge": -0.89, "hydrogen_bonds_accepted": 1, "angle_from_the_leaving_atom": 89}, {"atoms": "Si4–O11", "group": "OH", "length_ang": 1.815, "bond_order": 0.52, "charge": -0.91, "hydrogen_bonds_accepted": 1, "angle_from_the_leaving_atom": 171}]}, {"point": "saddle 2", "what": "Between the two ends of its descents, Si4–O7 breaks.", "unstable_mode_per_cm": "170i", "that_mode_mostly_changes": ["Si4–O7"], "free_energy_at_25_C_kJ_per_mol": {"ωB97M-V": 37.8, "PBE0-D3(BJ)": 45.6, "r²SCAN-D4": 39.1, "LC-ωPBE-D3(BJ)": 48.3, "ωB97M-V in C-PCM": 36.4}, "energy_without_thermal_terms_by_ωB97M-V_kJ_per_mol": -46.7, "centre": "Si4", "centre's_charge": 1.77, "centre's_neighbours": [{"atoms": "Si4–O7", "group": "O(Si), which leaves", "length_ang": 2.245, "bond_order": 0.24, "charge": -1.06, "hydrogen_bonds_accepted": 1}, {"atoms": "Si4–C3", "group": "CH₂(C)", "length_ang": 1.866, "bond_order": 0.77, "charge": -0.71, "angle_from_the_leaving_atom": 89}, {"atoms": "Si4–O5", "group": "OH", "length_ang": 1.702, "bond_order": 0.66, "charge": -0.94, "hydrogen_bonds_accepted": 0, "angle_from_the_leaving_atom": 172}, {"atoms": "Si4–O6", "group": "OH", "length_ang": 1.681, "bond_order": 0.7, "charge": -0.89, "hydrogen_bonds_accepted": 1, "angle_from_the_leaving_atom": 80}, {"atoms": "Si4–O9", "group": "OH", "length_ang": 1.683, "bond_order": 0.69, "charge": -0.88, "hydrogen_bonds_accepted": 1, "angle_from_the_leaving_atom": 79}]}, {"point": "the products' complex", "molecules": "SiC₃H₁₀O₃ + SiH₃O⁻ + 3 H₂O", "free_energy_at_25_C_kJ_per_mol": {"ωB97M-V": -8.0, "PBE0-D3(BJ)": -11.7, "r²SCAN-D4": -17.9, "LC-ωPBE-D3(BJ)": -0.5, "ωB97M-V in C-PCM": -15.4}, "energy_without_thermal_terms_by_ωB97M-V_kJ_per_mol": -86.1, "centre": "Si4", "centre's_charge": 1.8, "centre's_neighbours": [{"atoms": "Si4–O7", "group": "O(Si), which leaves", "length_ang": 3.558, "bond_order": 0, "charge": -1.03, "hydrogen_bonds_accepted": 3}, {"atoms": "Si4–C3", "group": "CH₂(C)", "length_ang": 1.851, "bond_order": 0.8, "charge": -0.73}, {"atoms": "Si4–O5", "group": "OH", "length_ang": 1.657, "bond_order": 0.74, "charge": -0.95, "hydrogen_bonds_accepted": 0}, {"atoms": "Si4–O6", "group": "OH", "length_ang": 1.646, "bond_order": 0.77, "charge": -0.96, "hydrogen_bonds_accepted": 0}, {"atoms": "Si4–O9", "group": "OH", "length_ang": 1.654, "bond_order": 0.75, "charge": -0.95, "hydrogen_bonds_accepted": 0}]}], "barrier": {"at_25_C_kJ_per_mol": {"ωB97M-V": 60.2, "PBE0-D3(BJ)": 66.9, "r²SCAN-D4": 60.9, "LC-ωPBE-D3(BJ)": 66.6, "ωB97M-V in C-PCM": 53.1}, "range_over_the_methods_kJ_per_mol": 13.8, "that_range_as_percent_of_ωB97M-V's_barrier": 23, "by_ωB97M-V_it_runs": "from the reactants' complex to saddle 1", "its_parts_by_ωB97M-V_kJ_per_mol": {"energy_in_a_vacuum": 29.3, "the_continuum": 22.9, "zero_point_energy": 1.3, "thermal_enthalpy": -5.1, "minus_T_times_entropy": 11.9}, "the_same_rise_by_the_structures'_B3LYP-D4_kJ_per_mol": 76.4}, "rates": [{"celsius": 25, "barrier_by_ωB97M-V_kJ_per_mol": 60.2, "log10_of_the_rate_per_second_with_1_mol_per_L_of_etchant": {"ωB97M-V": 2.3, "PBE0-D3(BJ)": 1.1, "r²SCAN-D4": 2.1, "LC-ωPBE-D3(BJ)": 1.1, "ωB97M-V in C-PCM": 3.5}, "log10_of_the_dilute_rate_constant_from_the_separate_reactants_by_ωB97M-V_L_per_mol_s": 4.2}, {"celsius": 80, "barrier_by_ωB97M-V_kJ_per_mol": 61.8, "log10_of_the_rate_per_second_with_1_mol_per_L_of_etchant": {"ωB97M-V": 3.7, "PBE0-D3(BJ)": 2.7, "r²SCAN-D4": 3.6, "LC-ωPBE-D3(BJ)": 2.5, "ωB97M-V in C-PCM": 4.7}}], "net_reaction": {"about": "That bond's reaction with the neutral reagent, between separate molecules in the continuum with no explicit water, each at 1 mol/L but for water, which is pure. Against eight measured equilibria, ωB97M-V's net reactions are 28 kJ/mol (109%) too favourable for the four in which HF replaces a borate's OH, and 6 (47%) off on average for the rest.", "smiles": "CCC[Si](O)(O)O[SiH3] + O >> CCC[Si](O)(O)O + O[SiH3]", "free_energy_at_25_C_kJ_per_mol": {"ωB97M-V": 6.8, "PBE0-D3(BJ)": 7.2, "r²SCAN-D4": 5.8, "LC-ωPBE-D3(BJ)": 9.1, "CCSD(T)": 8.6, "ωB97M-V in C-PCM": 7.3}, "energy_without_thermal_terms_by_ωB97M-V_kJ_per_mol": 20.9}, "starts_in_the_search": 9808, "series": ["Si(OH)₂R–OSiH₃, in which what changes is the group R on the centre", "Si(C₃H₇)(OH)₂–OSiH₃ with each etchant"], "structures_ang": {"the separate cluster": ["C 0.090 0.060 -2.946", "C -0.041 0.331 -1.447", "C -0.519 -0.899 -0.654", "Si -0.682 -0.626 1.166", "O -1.780 0.548 1.556", "O -1.095 -2.072 1.836", "O 0.709 -0.097 1.840", "Si 1.762 1.129 2.139", "H 0.811 -0.753 -3.139", "H -0.878 -0.246 -3.378", "H 0.435 0.954 -3.489", "H 0.933 0.670 -1.053", "H -0.740 1.170 -1.286", "H 0.175 -1.744 -0.810", "H -1.499 -1.239 -1.038", "H -2.683 0.461 1.216", "H -1.249 -2.122 2.792", "H 2.982 0.935 1.318", "H 1.143 2.434 1.801", "H 2.125 1.107 3.575"], "the reactants' complex": ["C -1.253 0.307 2.755", "C -0.862 -1.123 2.376", "C -1.322 -1.555 0.971", "Si -0.571 -0.641 -0.470", "O 1.016 -0.426 -0.361", "O -1.013 -1.512 -1.817", "O -1.322 0.844 -0.625", "Si -1.043 2.436 -0.877", "O 2.247 0.313 -2.544", "O 2.460 -2.343 0.754", "O 2.025 1.490 1.168", "O 0.105 -0.366 -4.082", "H -0.956 0.542 3.790", "H -0.777 1.050 2.096", "H -2.344 0.454 2.677", "H -1.285 -1.816 3.125", "H 0.234 -1.232 2.452", "H -2.423 -1.482 0.897", "H -1.085 -2.623 0.821", "H 2.367 1.272 -2.478", "H -0.684 -1.149 -2.674", "H 0.212 2.656 -1.639", "H -2.178 2.999 -1.651", "H -0.949 3.161 0.416", "H 1.795 0.045 -1.677", "H 1.898 -1.624 0.334", "H 2.125 -2.410 1.660", "H 1.434 1.573 1.930", "H 1.614 0.765 0.610", "H -0.378 0.438 -4.329", "H 0.916 -0.043 -3.609"], "saddle 1": ["C 1.848 -3.348 -0.221", "C 1.125 -2.023 -0.469", "C 1.448 -0.950 0.586", "Si 0.650 0.704 0.235", "O 0.652 1.861 1.435", "O -0.557 0.765 -0.918", "O 1.844 1.454 -0.714", "Si 2.051 1.812 -2.291", "O -2.300 2.968 -0.369", "O -2.628 -1.028 -0.268", "O -2.825 1.828 2.133", "O -1.125 -0.058 1.555", "H 1.575 -3.769 0.762", "H 2.942 -3.209 -0.229", "H 1.598 -4.098 -0.990", "H 1.389 -1.647 -1.473", "H 0.036 -2.200 -0.493", "H 1.172 -1.319 1.586", "H 2.539 -0.781 0.606", "H -0.019 1.630 2.097", "H -1.320 0.159 -0.799", "H 1.122 2.879 -2.748", "H 1.854 0.624 -3.164", "H 3.443 2.298 -2.477", "H -1.654 2.299 -0.674", "H -2.105 -0.737 0.562", "H -3.478 -0.569 -0.207", "H -3.705 1.429 2.201", "H -2.560 2.632 0.520", "H -2.188 1.053 1.972", "H -0.823 -0.656 2.253"], "intermediate 1": ["C -2.338 2.445 -0.584", "C -2.127 1.352 -1.634", "C -1.779 -0.019 -1.036", "Si -0.172 -0.265 -0.059", "O 1.039 -1.323 -0.659", "O 0.002 0.532 1.448", "O 0.723 1.074 -0.828", "Si 1.561 1.210 -2.208", "O 3.438 -0.860 0.711", "O 1.864 -0.742 3.076", "O -0.829 -1.707 0.826", "O 0.734 -3.194 2.388", "H -1.415 2.638 -0.014", "H -2.651 3.396 -1.045", "H -3.118 2.150 0.139", "H -1.342 1.672 -2.340", "H -3.049 1.261 -2.238", "H -1.741 -0.774 -1.845", "H -2.617 -0.344 -0.394", "H 0.864 -2.249 -0.438", "H 0.374 1.416 1.316", "H 0.964 0.430 -3.330", "H 2.979 0.772 -2.075", "H 1.584 2.640 -2.627", "H 2.660 -1.005 0.128", "H 3.029 -0.802 1.601", "H 1.187 -0.232 2.570", "H 0.110 -2.664 1.808", "H -1.639 -1.505 1.313", "H 0.166 -3.635 3.037", "H 1.540 -1.668 2.991"], "saddle 2": ["C 2.687 2.199 2.032", "C 1.498 1.293 1.712", "C 0.772 1.686 0.414", "Si -0.663 0.573 -0.018", "O -1.933 1.504 0.629", "O -1.216 0.544 -1.605", "O 0.802 -0.876 -0.909", "Si 2.341 -0.794 -1.375", "O -0.940 -0.795 0.922", "O -0.703 -2.899 -1.913", "O -3.240 -1.438 -1.890", "O -3.448 -1.892 0.866", "H 3.439 2.160 1.225", "H 3.184 1.903 2.970", "H 2.368 3.251 2.136", "H 0.783 1.313 2.553", "H 1.846 0.249 1.639", "H 1.491 1.723 -0.421", "H 0.377 2.713 0.516", "H -2.805 1.085 0.618", "H -0.586 0.034 -2.141", "H 2.607 0.323 -2.337", "H 2.768 -2.048 -2.069", "H 3.302 -0.594 -0.247", "H -0.306 -1.484 0.659", "H -0.126 -2.174 -1.551", "H -1.594 -2.496 -1.948", "H -2.658 -0.650 -1.853", "H -3.445 -1.616 -0.944", "H -2.552 -1.489 0.980", "H -4.050 -1.306 1.349"], "the products' complex": ["C 3.232 -3.336 -1.889", "C 2.025 -2.499 -1.464", "C 2.371 -1.430 -0.414", "Si 0.956 -0.372 0.139", "O -0.204 -1.350 0.803", "O 0.322 0.451 -1.137", "O -1.689 1.942 -0.416", "Si -2.535 2.953 -1.345", "O 1.518 0.691 1.275", "O -2.034 1.139 3.504", "O -0.334 2.617 1.782", "O -2.568 0.011 1.069", "H 2.956 -4.095 -2.641", "H 3.672 -3.862 -1.025", "H 4.021 -2.700 -2.326", "H 1.240 -3.165 -1.067", "H 1.586 -2.014 -2.354", "H 2.806 -1.911 0.482", "H 3.160 -0.761 -0.804", "H -3.412 -0.351 0.760", "H -0.464 1.055 -0.929", "H -2.122 2.892 -2.782", "H -4.003 2.662 -1.318", "H -2.384 4.381 -0.926", "H 0.899 1.431 1.519", "H -1.526 0.494 4.018", "H -2.311 0.653 2.689", "H -0.877 2.199 2.486", "H -0.865 2.454 0.950", "H -1.103 -0.956 0.917", "H -2.332 0.778 0.445"]}, "run_times": ["search by a learned potential (OrbMol-v2) plus a model of solvation (31 atoms): 655 s on 32 vCPUs (AMD EPYC).", "convergence of saddles, with the descents to their ends, by B3LYP-D4 in C-PCM water, in PySCF, 2 runs (31 atoms): 732 to 781 s each on 8 vCPUs (AMD EPYC, Intel Xeon).", "relaxation of the lowest candidates by B3LYP-D4 in C-PCM water, in PySCF, 4 runs (20 to 31 atoms): 181 to 540 s each on 8 vCPUs (AMD EPYC).", "vibrations by B3LYP-D4 in C-PCM water, in PySCF, 5 runs (31 atoms): 550 to 1,052 s each on 32 vCPUs (AMD EPYC, Intel Xeon).", "search by a learned potential (OrbMol-v2) plus a model of solvation, 3 runs (11 to 20 atoms): 130 to 298 s each on 16 vCPUs (AMD EPYC, Intel Xeon).", "vibrations by B3LYP-D4 in C-PCM water, in PySCF, 2 runs (17 to 20 atoms): 109 to 298 s each on 16 vCPUs (AMD EPYC).", "relaxation of the lowest candidates by B3LYP-D4 in C-PCM water, in PySCF, 4 runs (3 to 17 atoms): 17 to 205 s each on 4 vCPUs (AMD EPYC).", "vibrations by B3LYP-D4 in C-PCM water, in PySCF, 3 runs (3 to 11 atoms): 7 to 101 s each on 4 vCPUs (AMD EPYC).", "search by a learned potential (OrbMol-v2) plus a model of solvation, 2 runs (3 to 6 atoms): 10 to 18 s each on 4 vCPUs (AMD EPYC).", "def2-TZVPD single points in PySCF, in four functionals in SMD water, and in ωB97M-V also in C-PCM and a vacuum, 5 runs (31 atoms): 534 to 790 s each on 8 vCPUs (AMD EPYC).", "def2-TZVPD single points in PySCF, in four functionals in SMD water, and in ωB97M-V also in C-PCM and a vacuum, 5 runs (3 to 20 atoms): 18 to 301 s each on 4 vCPUs (AMD EPYC, Intel Xeon)."]}